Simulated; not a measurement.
{"formula": "Mg4CdTe5", "space_group": "P3m1", "property": "Seebeck coefficient against doping and temperature", "of": {"carriers": "holes"}, "method": {"name": "Boltzmann equation at a constant relaxation time, on HSE06's bands with spin–orbit coupling, as our own script fitted them to its levels and r²SCAN's", "program": "The DFT code and BoltzTraP2 26.3.1", "known_error": "In our only tests with gaps over 1 eV in r²SCAN, on three oxides and TiCoSb, whose gaps reach 2.2 eV, it fell short of all 14 measured coefficients, typically by a third. Our checks add no k-points between the lines that a note describes, so a value can occasionally be off by several times what they show, above all where many bands cross near an edge, as in a supercell."}, "notes": ["Each mass is that of one parabolic band with as many holes and the same conductivity or Seebeck coefficient.", "While one sign of carrier conducts, the coefficient depends on how the relaxation time changes with energy, and not on its length. The second set of values has scattering in proportion to the density of states, which in doped crystals missed measurements by more, nearly always falling short, and sometimes had the wrong sign.", "Doping only moves the Fermi level in the static crystal's bands, which is crude at 10²¹ per cm³. Phonon drag and polarons are left out, and whether the crystal can be so doped or so heated isn't calculated.", "The remaining notes are on the crystal's structure and ground state.", "The gap in r²SCAN+rVV10 is typically 20 to 30% too narrow, by our tests.", "With spin–orbit coupling a gap in r²SCAN+rVV10 is usually too narrow, so it needn't be nearer the real one than the gap without."], "caution": "Some of these results are doubtful; see the notes after them.", "structure": {"cell": {"a": 4.57, "c": 37.234}, "sites": [["Mg", "1a", 0, 0, 0], ["Mg", "1a", 0, 0, 0.199], ["Mg", "1a", 0, 0, 0.3981], ["Mg", "1a", 0, 0, 0.5997], ["Mg", "1a", 0, 0, 0.8012], ["Mg", "1b", "1/3", "2/3", 0.0995], ["Mg", "1b", "1/3", "2/3", 0.2986], ["Mg", "1b", "1/3", "2/3", 0.9005], ["Cd", "1b", "1/3", "2/3", 0.498], ["Cd", "1b", "1/3", "2/3", 0.6995], ["Te", "1a", 0, 0, 0.124], ["Te", "1a", 0, 0, 0.323], ["Te", "1a", 0, 0, 0.5247], ["Te", "1a", 0, 0, 0.7261], ["Te", "1a", 0, 0, 0.925], ["Te", "1b", "1/3", "2/3", 0.0245], ["Te", "1b", "1/3", "2/3", 0.2235], ["Te", "1b", "1/3", "2/3", 0.4221], ["Te", "1b", "1/3", "2/3", 0.6236], ["Te", "1b", "1/3", "2/3", 0.8254]], "relaxed_in": "r²SCAN+rVV10", "starting_structure": "a calculated one from the Alexandria database"}, "values": {"net_doping_per_cm3": [1e+18, 1e+19, 1e+20, 1e+21], "seebeck_coefficient_microvolt_per_K": {"300 K": [353, 163, 60, 26], "600 K": [458, 267, 122, 54], "900 K": [536, 342, 176, 82]}, "seebeck_coefficient_with_scattering_by_density_of_states_microvolt_per_K": {"300 K": [321, 122, 5, -9], "600 K": [391, 194, 39, -2], "900 K": [449, 253, 83, 8]}, "seebeck_coefficient_by_axis_microvolt_per_K": {"a": {"300 K": [353, 163, 59, 25], "600 K": [458, 266, 122, 52], "900 K": [536, 341, 175, 81]}, "c": {"300 K": [null, null, null, null], "600 K": [null, null, null, null], "900 K": [null, null, null, null]}}, "conductivity_over_relaxation_time_1e18_per_ohm_m_s": {"300 K": [0.057, 0.52, 3.1, 17], "600 K": [0.041, 0.39, 2.8, 17], "900 K": [0.031, 0.31, 2.6, 17]}, "conductivity_over_relaxation_time_by_axis_1e18_per_ohm_m_s": {"a": {"300 K": [0.085, 0.78, 4.6, 25], "600 K": [0.061, 0.58, 4.2, 25], "900 K": [0.047, 0.46, 3.8, 25]}, "c": {"300 K": [null, null, null, null], "600 K": [null, null, null, null], "900 K": [null, null, null, null]}}, "fermi_level_below_the_valence_band_top_eV": {"300 K": [-0.05, 0.02, 0.15, 0.49], "600 K": [-0.16, -0.04, 0.13, 0.47], "900 K": [-0.3, -0.12, 0.09, 0.45]}, "conductivity_mass_in_electron_masses": {"300 K": [0.5, 0.54, 0.92, 1.6], "600 K": [0.7, 0.73, 1.0, 1.6], "900 K": [0.9, 0.92, 1.1, 1.7]}, "seebeck_mass_in_electron_masses": {"300 K": [0.33, 0.32, 0.44, 0.86], "600 K": [0.38, 0.39, 0.5, 0.9], "900 K": [0.46, 0.47, 0.56, 0.96]}, "highest_power_factor_over_relaxation_time_1e10_W_per_m_K2_s": {"300 K": 1.4, "600 K": 4.9, "900 K": 11}, "doping_at_that_power_factor_per_cm3": {"300 K": 3e+20, "600 K": 1e+21, "900 K": 1e+21}, "seebeck_coefficient_at_that_power_factor_microvolt_per_K": {"300 K": 46, "600 K": 54, "900 K": 82}, "with_a_coefficient_of_at_least_100_microvolt_per_K": {"highest_power_factor_over_relaxation_time_1e10_W_per_m_K2_s": {"300 K": 1.4, "600 K": 4.5, "900 K": 9.7}, "doping_at_that_power_factor_per_cm3": {"300 K": 1e+19, "600 K": 2e+20, "900 K": 5e+20}, "seebeck_coefficient_at_that_power_factor_microvolt_per_K": {"300 K": 166, "600 K": 101, "900 K": 100}}, "gap_of_these_bands_eV": 2.21}, "ground_state": {"method": "r²SCAN+rVV10", "program": "dft", "energy_above_hull_meV_per_atom": 1, "magnetic_order": "none"}, "notes_on_the_results": {"notes": ["The bands are r²SCAN's, corrected by a fit to HSE06's own levels at 26 k-points. Near the edges the fit misses a point that is left out of it by about 1 meV, on average.", "The bands have a gap of 2.21 eV, against a gap of 1.91 eV in r²SCAN with spin–orbit coupling.", "The sums count the calculated bands' states within 1.2 eV of the band edges, with BoltzTraP2's limit on the Fermi function's argument (fd._FD_XMAX) set to 60. For the second set, our script finds the mean squared velocity at each energy in bins of 0.005 meV, on up to eight randomly shifted k-meshes.", "BoltzTraP2 interpolated the bands from 127 k-points that symmetry leaves distinct, and misses further points near the edges by about 1 meV. The crystal's lattice planes lie up to 37.2 Å apart, so each k-point near a band edge was put on a line of 16 across the zone, at right angles to those planes. As a check, the sums were repeated with lines of half as many, and with a Fourier series that is smoother from one line to the next, each time with other random shifts. That changes the given tables of Seebeck coefficients and conductivities by 4% or less, with a coefficient's size taken as at least 86 μV/K and at most 500. Any that it changes by over 5%, or doesn't give, is null, as is an axis's coefficient wherever its conductivity is. So is any mass or power factor that rests on one, or itself changes by over 10%, or whose best doping isn't settled. The values along an axis are null wherever it conducts under 2% as well as the best, since the fit's errors of a few meV can exceed the bands' own dispersion along it.", "The values without an axis are for grains of all orientations side by side. It can conduct under 5% as well along c as it does at best, so the coefficient there is of little use.", "The highest power factor is sought among the dopings of 10¹⁷ to 10²¹ per cm³ that give the coefficient the carriers' own sign, and leave the Fermi level within 0.5 eV of the gap. At 600 and 900 K it is still rising at one of those limits. At 300, 600 and 900 K its coefficient is under 100 μV/K in size, so the carriers' own conduction of heat would leave a poor thermoelectric.", "The remaining notes are on the crystal's structure and ground state.", "The ground state's band edges weren't searched for again with spin–orbit coupling, so its gap with that may be too wide."]}, "run_times": {"this_property": ["r²SCAN single point, 2 runs (20 atoms): 17 s (25 k-points) and 31 s (64 k-points) on 4 vCPUs (AMD EPYC).", "r²SCAN single point with band energies (20 atoms, 25 k-points, bands at 26 k-points): 19 s on 16 vCPUs (AMD EPYC).", "r²SCAN single point with band energies (20 atoms, 25 k-points, bands at 6 k-points): 27 s on 4 vCPUs (AMD EPYC).", "r²SCAN+SOC single point with band energies, 5 runs (20 atoms, 25 k-points): from 27 s (bands at 10 k-points) to 58 s (bands at 31 k-points) on 16 vCPUs (AMD EPYC), summing to 3.2 min.", "Gaussian-process model of a hybrid's correction to the bands, 3 runs: 1 s each on 4 vCPUs (AMD EPYC), summing to 3 s.", "HSE06+SOC single point with band energies, 4 runs (20 atoms, 16 k-points, light settings): from 14 min (bands at 4 k-points) to 20 min (bands at 6 k-points) on 16 vCPUs (AMD EPYC), summing to 68 min.", "r²SCAN+SOC single point with band energies, 2 runs (20 atoms, 25 k-points, bands at 53 k-points): 89 s to 2.9 min each on 16 vCPUs (Intel Xeon).", "BoltzTraP2, band interpolation and Boltzmann transport, 3 runs (20 atoms, 48 bands): from 38 s (67 irreducible k-points) to 2.9 min (127 irreducible k-points) on 4 vCPUs (AMD EPYC), summing to 5.1 min.", "Together these used 21 vCPU-hours."]}}